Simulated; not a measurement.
{"formula": "Ag5BiF8", "space_group": "I-4m2", "property": "large polarons", "method": {"name": "r²SCAN, by Fröhlich's model and Feynman's solution of it, from the band masses, the Born charges and the vibrations at Γ", "program": "dft", "known_error": "In our tests on six simple semiconductors and halides, the electrons' coupling lay within 20% of the value that follows from measurements in five (listed by Devreese, arXiv:cond-mat/0004497) and was half of it in CuCl (whose measured phonon we took from memory), and holes, edges of d or f bands and compounds of Pb, Bi or Po weren't tested."}, "notes": ["Spin–orbit coupling is left out. Where an edge is made of the levels of Bi, other than s levels, it can change that carrier's mass severalfold, and the other values change with the mass.", "Masses are in electron masses, at the polar phonons' energy from each band edge, and α is the Fröhlich coupling. The model leaves out short-range forces, which can trap a carrier whatever its α.", "Here k is in the reciprocal vectors of the cell that is given.", "The remaining notes are on the crystal's structure and ground state.", "r²SCAN puts Cu's and Ag's filled d levels too high, so such a compound's gap is typically 1 to 2 eV too narrow, and can close."], "caution": "Some of these results are doubtful; see the notes after them.", "values": {"electron_frohlich_coupling": null, "electron_polaron_binding_meV": null, "electron_polaron_mass_m_e": null, "hole_frohlich_coupling": null, "hole_polaron_binding_meV": null, "hole_polaron_mass_m_e": null, "mean_longitudinal_polar_phonon_meV": null}, "structure": {"cell": {"a": 7.478, "c": 7.419}, "sites": [["Ag", "2a", 0, 0, 0], ["Ag", "8i", 0.249, 0, 0.328], ["Bi", "2c", 0, 0.5, 0.25], ["F", "8i", 0.2051, 0, 0.6539], ["F", "8i", 0.3168, 0, 0.0143]], "relaxed_in": "r²SCAN", "starting_structure": "a calculated one from the Alexandria database"}, "ground_state": {"method": "r²SCAN", "program": "dft", "energy_above_hull_meV_per_atom": 7, "magnetic_order": "none"}, "notes_on_the_results": {"notes": ["A vibration at Γ is too near zero to tell whether the crystal would distort. It lies at 15i cm⁻¹, and its kinetic energy is 86% Ag and 14% F.", "ε∞ is 3.75. What follows is for the undistorted crystal, and leaves out any vibration that stays imaginary with the long wave's own field. By the others, 1/ε∞ − 1/ε₀, as a mean over directions, is 0.194. The longitudinal polar modes that screen most lie between 30 and 42 meV. Of all this, only ε∞ counts as a value.", "Electrons, at Γ: the conductivity mass is 1.8, and α uses ⟨√m⟩² = 2.0. Summed over the polar modes, α is 5.48, and with a mean phonon of 37 meV the length √(ħ/2mω) is 7.1 Å. The polaron is bound by 219 meV, and its mass is 21. With the band's anisotropy, the coupling is taken to add to the polaron's mass as α = 6.75 would in a round band. By direction and band, the masses run from about 1.2 to 6.8 or more, so one mass stands for them only roughly. The polaron's mass is unsure, since at so strong a coupling it rises steeply with any error in α, and the carrier may trap itself. None of these numbers for the electrons counts as a value, since the crystal may distort.", "Holes, at the zone-boundary point k = (1, 0, 0): the conductivity mass is 11, and α uses ⟨√m⟩² = 14. Summed over the polar modes, α is 14.12, and with a mean phonon of 37 meV the length √(ħ/2mω) is 2.7 Å. The polaron is bound by 887 meV, and its mass is 8800. By direction and band, the masses run from about 7.8 to 32 or more, so one mass stands for them only roughly. The polaron's binding and mass are unsure, since so strongly coupled a carrier may well trap itself and hop, which a large polaron's model doesn't describe. None of these numbers for the holes counts as a value, since the crystal may distort, and since in r²SCAN another valley at a point near k = (0.71, 0.29, 0.01), or a flat stretch of the band, lies within 0.05 eV of their edge, and the model leaves that out.", "The remaining notes are on the crystal's structure and ground state.", "Another structure of this formula, one built by analogy with a form of TlAg₅F₈, in space group I-4, lies 6 meV per atom below the crystal."]}, "run_times": {"this_property": ["r²SCAN DFPT Γ-point phonons, permittivity and Born charges with their ground state (14 atoms, 72 k-points, further k-points of its own for the field's response): 2.1 min on 16 vCPUs (Intel Xeon).", "r²SCAN single point with band energies, 4 runs (14 atoms, 45 k-points): from 17 s (bands at 15 k-points) to 31 s (bands at 49 k-points) on 4 vCPUs (Intel Xeon), summing to 96 s.", "Together these used 41 vCPU-minutes."]}}